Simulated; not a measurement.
{"formula": "Tl2CeP2S7", "space_group": "P2_1/c", "property": "the gap and the moments in a hybrid functional", "method": {"name": "a hybrid functional, starting from the crystal as relaxed in r²SCAN+rVV10", "program": "dft", "settings": {"hybrid": "PBE0"}, "run_in": "PBE0", "as_run": ["The DFT code calculated the crystal as relaxed in r²SCAN+rVV10, with no atom moved and in its magnetic order, in PBE0, which has 25% exact exchange at every range, with the rest of exchange and correlation from PBE."], "in_general": "Bands and any moments are made self-consistent in the hybrid from the ground state's magnetic order, with atoms held and without spin–orbit coupling. The less a crystal screens, the more exact exchange it needs. In our tests against 125 nonmagnetic solids' measured gaps, HSE06 was mostly nearer where PBE0 gave under 5 eV, which averaged 0.5 too wide. PBE0 was nearer above. Beyond 6.5 eV both fell short. The DFT code gives the levels and the moments, and our own scripts find the band edges among them.", "caveats": ["Spin–orbit coupling, which is left out, may narrow this gap. In our tests on 202 insulators with thallium, pooled over methods from PBE and r²SCAN to hybrids and G₀W₀, it took 0.15 eV off the gap in the median, and up to 1.0."]}, "notes": ["The DFT code calculated the crystal as relaxed in r²SCAN+rVV10, with no atom moved and in its magnetic order, in PBE0, which has 25% exact exchange at every range, with the rest of exchange and correlation from PBE."], "values": {"band_gap_by_PBE0_in_eV": 3.82}, "structure": {"cell": {"a": 9.219, "b": 6.714, "c": 20.46, "beta": 107.95}, "sites": [["Tl", "4e", 0.1782, 0.0152, 0.3145], ["Tl", "4e", 0.2465, 0.5153, 0.4907], ["Ce", "4e", 0.3373, 0.0277, 0.6514], ["P", "4e", 0.034, 0.0074, 0.453], ["P", "4e", 0.4312, 0.5121, 0.334], ["S", "4e", 0.0494, 0.2445, 0.6005], ["S", "4e", 0.0734, 0.7484, 0.0997], ["S", "4e", 0.2178, 0.0003, 0.7661], ["S", "4e", 0.2622, 0.0229, 0.4885], ["S", "4e", 0.4111, 0.0577, 0.2175], ["S", "4e", 0.4486, 0.7458, 0.3994], ["S", "4e", 0.4758, 0.2376, 0.8935]], "relaxed_in": "r²SCAN+rVV10", "starting_structure": "a measured one from the Crystallography Open Database"}, "notes_on_the_results": {"notes": ["Band gap (PBE0): 3.82 eV, indirect, from the zone-boundary point k = (0.5, 0, −0.5) to Γ. Both edges belong to the majority spin. The least direct gap within one spin is 3.83 eV, at Γ. Spin–orbit coupling, which is left out, may narrow this gap. In our tests on 202 insulators with thallium, pooled over methods from PBE and r²SCAN to hybrids and G₀W₀, it took 0.15 eV off the gap in the median, and up to 1.0. r²SCAN+rVV10's own gap is 0.92 eV, from a point near k = (0.17, 0.33, 0) to the zone-boundary point k = (0.5, 0, 0), and its least direct gap within one spin is 0.94 eV. Here k is in the reciprocal axes of the conventional cell.", "Moments in PBE0: Ce 0.98 (0.99 before) μB, with a net moment of 1.00 μB per formula unit."]}, "run_times": {"this_calculation": ["PBE0 single point (48 atoms, 4 k-points, spin-polarised): 25 min on 32 vCPUs (AMD EPYC).", "PBE0 single point with band energies (48 atoms, 4 k-points, bands at 7 k-points, spin-polarised): 57 min on 32 vCPUs (Intel Xeon).", "Together these used 43 vCPU-hours."]}}